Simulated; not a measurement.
{"formula": "Ba2AlSbO6", "space_group": "Fm-3m", "property": "Seebeck coefficient against doping and temperature", "of": {"carriers": "electrons"}, "method": {"name": "Boltzmann equation at a constant relaxation time, on HSE06's bands with spin–orbit coupling, as our own script fitted them to its levels and r²SCAN's", "program": "The DFT code and BoltzTraP2 26.3.1", "known_error": "In our only tests with gaps over 1 eV in r²SCAN, on three oxides and TiCoSb, whose gaps reach 2.2 eV, it fell short of all 14 measured coefficients, typically by a third."}, "notes": ["BoltzTraP2 interpolated the bands from 72 k-points that symmetry leaves distinct, and misses further points near the edges by about 1 meV.", "Each mass is that of one parabolic band with as many electrons and the same conductivity or Seebeck coefficient.", "While one sign of carrier conducts, the coefficient depends on how the relaxation time changes with energy, and not on its length. The second set of values has scattering in proportion to the density of states, which in doped crystals missed measurements by more, nearly always falling short, and sometimes had the wrong sign.", "The highest power factor is sought among the dopings of 10¹⁷ to 10²¹ per cm³ that give the coefficient the carriers' own sign, and leave the Fermi level within 0.5 eV of the gap.", "Doping only moves the Fermi level in the static crystal's bands, which is crude at 10²¹ per cm³. Phonon drag and polarons are left out, and whether the crystal can be so doped or so heated isn't calculated.", "The remaining notes are on the crystal's structure and ground state.", "The gap in r²SCAN is typically 20 to 30% too narrow, by our tests."], "caution": "Some of these results are doubtful; see the notes after them.", "values": {"net_doping_per_cm3": [1e+18, 1e+19, 1e+20, 1e+21], "seebeck_coefficient_microvolt_per_K": {"300 K": [-328, -148, -40, null], "600 K": [-419, -227, -78, null], "900 K": [-473, -278, -111, null]}, "seebeck_coefficient_with_scattering_by_density_of_states_microvolt_per_K": {"300 K": [-280, -110, -23, null], "600 K": [-369, -181, -47, null], "900 K": [-421, -229, -72, null]}, "conductivity_over_relaxation_time_1e18_per_ohm_m_s": {"300 K": [0.1, 0.98, 9.0, null], "600 K": [0.096, 0.95, 8.9, null], "900 K": [0.093, 0.93, 8.7, null]}, "fermi_level_above_the_conduction_band_bottom_eV": {"300 K": [-0.03, 0.05, 0.27, null], "600 K": [-0.12, 0.01, 0.26, null], "900 K": [-0.23, -0.04, 0.24, null]}, "conductivity_mass_in_electron_masses": {"300 K": [0.28, 0.29, 0.31, null], "600 K": [0.29, 0.3, 0.32, null], "900 K": [0.3, 0.3, 0.32, null]}, "seebeck_mass_in_electron_masses": {"300 K": [0.28, 0.28, 0.29, null], "600 K": [0.28, 0.28, 0.29, null], "900 K": [0.28, 0.28, 0.29, null]}, "highest_power_factor_over_relaxation_time_1e10_W_per_m_K2_s": {"300 K": 2.2, "600 K": 6.0, "900 K": 11}, "doping_at_that_power_factor_per_cm3": {"300 K": 1e+19, "600 K": 4e+19, "900 K": 7e+19}, "seebeck_coefficient_at_that_power_factor_microvolt_per_K": {"300 K": -130, "600 K": -133, "900 K": -134}, "gap_of_these_bands_eV": 3.26}, "structure": {"cell": {"a": 7.971}, "sites": [["Ba", "8c", 0.25, 0.25, 0.25], ["Al", "4a", 0, 0, 0], ["Sb", "4b", 0.5, 0.5, 0.5], ["O", "24e", 0.2477, 0, 0]], "relaxed_in": "r²SCAN", "starting_structure": "a calculated one from the Alexandria database"}, "ground_state": {"method": "r²SCAN", "program": "dft", "energy_above_hull_meV_per_atom": 14, "magnetic_order": "none"}, "notes_on_the_results": {"notes": ["The bands are r²SCAN's, corrected by a fit to HSE06's own levels at 38 k-points. Near the edges the fit misses a point that is left out of it by about 2 meV, on average.", "The bands have a gap of 3.26 eV, against a gap of 2.30 eV in r²SCAN with spin–orbit coupling.", "Within 0.3 eV of their bottom, the conduction bands have minima at Γ (one valley).", "A null Seebeck coefficient at one doping is where the Fermi level would lie over 0.5 eV beyond the gap, which wasn't calculated.", "The remaining notes are on the crystal's structure and ground state.", "Another structure of this formula, one from our own calculations in space group R-3m, lies 9 meV per atom below the crystal."]}, "run_times": {"this_property": ["r²SCAN+SOC single point with band energies, 4 runs (10 atoms, 4×4×4 k-mesh): from 12 s (bands at 10 k-points) to 23 s (bands at 20 k-points) on 4 vCPUs (Intel Xeon), summing to 69 s.", "r²SCAN+SOC single point with band energies (10 atoms, 4×4×4 k-mesh, bands at 64 k-points): 17 s on 16 vCPUs (Intel Xeon).", "Gaussian-process model of a hybrid's correction to the bands, 3 runs: 1 to 2 s each on 4 vCPUs (AMD EPYC), summing to 4 s.", "HSE06+SOC single point with band energies, 2 runs (10 atoms, 4×4×4 k-mesh, light settings): 52 s (bands at 18 k-points) and 61 s (bands at 12 k-points) on 16 vCPUs (Intel Xeon).", "BoltzTraP2, band interpolation and Boltzmann transport (10 atoms, 7 bands, 72 irreducible k-points): 5 s on 4 vCPUs (AMD EPYC).", "BoltzTraP2, band interpolation and search for valleys (10 atoms, 7 bands, 72 irreducible k-points): 3 s on 4 vCPUs (AMD EPYC).", "Together these used 40 vCPU-minutes."]}}